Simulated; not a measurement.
{"material": "HfO2 with La on 6.25% of the cation sites, Si on 3.12% of the cation sites and compensating vacancies on 1.56% of the O sites, stress-free", "series": ["Fluorite oxides with 2 La on cation sites, 1 Si on cation sites and 1 anion vacancy, in a cell of 32 formula units, stress-free: the host changes", "HfO2 with 2 X on cation sites, 1 Si on cation sites and 1 anion vacancy, in a cell of 32 formula units, stress-free: the element X changes", "HfO2 with 2 La on cation sites, 1 X on cation sites and 1 anion vacancy, in a cell of 32 formula units, stress-free: the element X changes", "HfO2 with 2n La on cation sites, n Si on cation sites and n anion vacancies, in a cell of 32 formula units, stress-free: the number n changes"], "method": "Plane-wave PAW DFT in our DFT code, with static nuclei, in a neutral periodic cell of 32 formula units, Hf29La2SiO63. Structures were searched with the learned potential PET-MAD, which also proposed the steps, and relaxed on r²SCAN+rVV10's forces at the k-point (¼, ¼, ¼). Values in r²SCAN, PBEsol and LDA are each relaxed again in that functional, on its own lattice, and HSE06's are single points on the r²SCAN+rVV10 structures. Energies, gaps and charges are taken on four k-points that include Γ, after a search for lower electronic states, which also tries spin in the main method, and in the others if the gap is narrow. A gap is between the last filled and the first empty level there, a defect's included. The smooth cutoff is centred at 570 eV, or 510 eV in HSE06. The cell's edges are free and its angles held. The polar phase's long axis is a, its polar and spacer layers alternate along b, and its polar axis is c. Space groups are those of the pure oxides. The starting state was tested for a plateau by relaxing its atoms further, towards 0.001 eV/Å, and then its cell if they moved, and any fall of over 0.5 meV per formula unit was kept. The reversed states and any minimum on a route weren't tested so. The cations are in one fixed quasi-random arrangement. Coordinations are Hoppe's effective ones, with their weighted bond lengths. The dopants' and vacancies' sites aren't searched again in the reversed state, so it can differ in energy. Uniform reversal is a climbing elastic band on which the rows of anions along c are held in step, as is the ions' net shift along a and b. The atoms are otherwise free. A barrier is its top over the starting state. That top wasn't tested for a second unstable direction, so a lower way may lie beside it. The polarisation is half the charge that a reversal moves along c, by Berry phases. Those phases, and the images' and the reversed state's energies, are at (¼, ¼, ¼). The steepest slope is the field along c at which the band's own path would run downhill throughout. Nothing is relaxed in a field, so it only estimates the intrinsic coercive field. Real films switch by nuclei and moving walls, at lower fields. The free path holds no atoms, and its barrier depends on the cell's size. It was searched with PET-MAD, on which its way between the saddles rests. The other methods have only the saddle that is highest in the main one.", "known_errors": ["The checks against measurements give mean differences, for r²SCAN+rVV10 unless another method is named. Our marks were set beforehand. A value's is in brackets, and changes between compositions or stresses have to be within 50% of their size, with 80% going the right way.", "The polarisation by the tetragonal route, against spontaneous ones inferred from Y-doped HfO2 films: 12% off on 3 values (mark 20%). This met our marks.", "That polarisation, against √3 times the remanent one of (111) HfO2 films with Ce, Y or Zr: 2.1 times as large on 5 values (mark 20%); the changes are 46% off; 2 of 2 go the right way. This missed our marks. A remanent value counts only the part of a film that is polar and switches.", "The steepest slope of a uniform reversal's energy against its polarisation, on the route where it's least, against the coercive fields along c of (111) HfO2 films with Ce, Y or Zr: 7.7 times as large on 5 values (mark 50%). This missed our marks. Films switch by nuclei and moving walls.", "Barriers have no measured values. Other dopants weren't checked, nor the effects of vacancies or strain.", "VASP's r²SCAN+rVV10 differs by 4% on 22 barriers (of 74 meV per formula unit on average).", "In undoped crystals, on 24 barriers (of 106 meV per formula unit on average), the differences from the RPA are 5% for r²SCAN+rVV10, 7% for r²SCAN, 5% for PBEsol, 9% for LDA and 12% for HSE06.", "The free path is searched twice, the second time harder, and the lower sound one is kept. ", "Our DFT code warns that the Berry phases' mesh is coarse, but 2×2×4 k-points changed 15 polarisations by 0.3% at most.", "Another quasi-random arrangement of the dopants changed 48 uniform barriers by 11% on average, and 37 meV per formula unit at most."], "doubts": ["Some of these results are doubtful; see the notes after them."], "starting_state": {"r²SCAN+rVV10": {"a_b_c_A": [5.268, 5.061, 5.087], "volume_per_cation_site_A3": 33.91, "by_element": {"La": {"coordination": 6.8, "bond_A": 2.383, "bader_charge_e": 2.15}, "Hf": {"coordination": 6.6, "bond_A": 2.127, "bader_charge_e": 2.73}, "Si": {"coordination": 4.8, "bond_A": 1.752, "bader_charge_e": 3.27}, "O": {"coordination": 3.2, "bond_A": 2.107, "bader_charge_e": -1.38}}, "mean_anion_shifts_from_fluorite_A": {"tetragonal_along_a": 0.345, "polar_along_c": 0.242, "antipolar_along_c": 0.256}}, "gap_eV": {"r²SCAN+rVV10": 4.44, "HSE06": 5.61}}, "uniform_reversal": {"by the tetragonal structure": {"motion": "The threefold oxygens go back through their fluorite sites, and the same layers end polar.", "barrier_meV_per_formula_unit": {"r²SCAN+rVV10": 39.0, "HSE06": 33.4}, "polarisation_uC_per_cm2": {"r²SCAN+rVV10": 47.0, "r²SCAN": 45.4, "PBEsol": 47.4, "LDA": 49.6}, "steepest_slope_as_a_field_there_and_back_MV_per_cm": {"r²SCAN+rVV10": [19.1, 31.5], "r²SCAN": [19.2, 30.5], "PBEsol": [18.2, 28.0], "LDA": [20.8, 31.8]}, "reversed_state's_energy_meV_per_formula_unit": {"r²SCAN+rVV10": -14.3, "r²SCAN": -13.0, "PBEsol": -9.3, "LDA": -10.6}, "r²SCAN+rVV10": {"tetragonal_minimum": "a distorted one, in which only 67% of the Hf and Zr that could have eight bonds keep them", "anions'_mean_travel_against_the_cations_A": 0.518, "effective_charge_of_an_anion_over_that_travel_e": -1.95, "images": {"charge_switched_uC_per_cm2": [0.0, 9.0, 19.8, 30.8, 42.3, 45.5, 52.6, 58.8, 67.4, 75.6, 81.9, 87.9, 93.9], "energy_meV_per_formula_unit": [0.0, 23.3, 38.9, 33.6, 25.3, 9.6, -10.8, -4.6, 5.8, 12.3, 6.4, -6.8, -14.3], "largest_force_left_eV_per_A": 0.07}}, "top": {"r²SCAN+rVV10": {"a_b_c_A": [5.252, 5.106, 5.09], "volume_per_cation_site_A3": 34.12, "by_element": {"La": {"coordination": 7.4, "bond_A": 2.406, "bader_charge_e": 2.16}, "Hf": {"coordination": 6.3, "bond_A": 2.12, "bader_charge_e": 2.73}, "Si": {"coordination": 4.0, "bond_A": 1.653, "bader_charge_e": 3.28}, "O": {"coordination": 3.0, "bond_A": 2.097, "bader_charge_e": -1.38}}, "mean_anion_shifts_from_fluorite_A": {"tetragonal_along_a": 0.309, "polar_along_c": 0.126, "antipolar_along_c": 0.114}}, "gap_eV": {"r²SCAN+rVV10": 4.69, "HSE06": 5.86}}}, "with the layers changing roles": {"motion": "The spacer layers turn polar as the polar ones turn into spacers. Halfway is the Pbcn structure, or the tetragonal one where the antipolar shift vanishes.", "barrier_meV_per_formula_unit": {"r²SCAN+rVV10": 50.3, "r²SCAN": 50.8, "PBEsol": 47.8, "LDA": 45.9, "HSE06": 51.9}, "polarisation_uC_per_cm2": {"r²SCAN+rVV10": 49.2, "r²SCAN": 46.9, "PBEsol": 48.9, "LDA": 50.8}, "steepest_slope_as_a_field_there_and_back_MV_per_cm": {"r²SCAN+rVV10": [28.8, 13.7], "r²SCAN": [27.3, 14.0], "PBEsol": [27.0, 13.8], "LDA": [26.4, 12.1]}, "reversed_state's_energy_meV_per_formula_unit": {"r²SCAN+rVV10": -1.4, "r²SCAN": 3.8, "PBEsol": 0.6, "LDA": -3.2}, "antipolar_shift_near_halfway_A": {"r²SCAN+rVV10": 0.02, "r²SCAN": 0.01, "PBEsol": 0.01, "LDA": 0.01}, "r²SCAN+rVV10": {"anions'_mean_travel_against_the_cations_A": 0.543, "effective_charge_of_an_anion_over_that_travel_e": -1.95, "images": {"charge_switched_uC_per_cm2": [0.0, 4.8, 10.3, 14.5, 17.0, 20.7, 29.4, 35.4, 48.4, 59.8, 65.9, 71.9, 75.3, 82.7, 89.3, 93.8, 98.4], "energy_meV_per_formula_unit": [0.0, 10.8, 43.7, 49.5, 50.2, 50.4, 46.5, 36.7, 24.6, 16.0, 21.1, 31.2, 38.9, 32.5, 14.3, 2.9, -1.4], "largest_force_left_eV_per_A": 0.07}}, "top": {"r²SCAN+rVV10": {"a_b_c_A": [5.251, 5.068, 5.087], "volume_per_cation_site_A3": 33.84, "by_element": {"La": {"coordination": 6.9, "bond_A": 2.4, "bader_charge_e": 2.14}, "Hf": {"coordination": 6.3, "bond_A": 2.119, "bader_charge_e": 2.73}, "Si": {"coordination": 4.7, "bond_A": 1.769, "bader_charge_e": 3.29}, "O": {"coordination": 3.1, "bond_A": 2.105, "bader_charge_e": -1.38}}, "mean_anion_shifts_from_fluorite_A": {"tetragonal_along_a": 0.317, "polar_along_c": 0.124, "antipolar_along_c": 0.141}}, "gap_eV": {"r²SCAN+rVV10": 4.1, "HSE06": 5.19}}}, "across the cation planes": {"motion": "The threefold oxygens go on through a plane of cations, by the Pbcm structure. That moves charge the opposite way to the other two routes.", "barrier_meV_per_formula_unit": {"r²SCAN+rVV10": 144.9, "r²SCAN": 156.9, "PBEsol": 145.2, "LDA": 141.8, "HSE06": 171.8}, "polarisation_uC_per_cm2": {"r²SCAN+rVV10": 70.9, "r²SCAN": 72.6, "PBEsol": 71.5, "LDA": 71.7}, "steepest_slope_as_a_field_there_and_back_MV_per_cm": {"r²SCAN+rVV10": [12.5, 34.9], "r²SCAN": [14.0, 30.5]}, "reversed_state's_energy_meV_per_formula_unit": {"r²SCAN+rVV10": -1.2, "r²SCAN": 4.0, "PBEsol": 0.9, "LDA": -2.9}, "no_field": "In PBEsol and LDA the band takes another way, or is too irregular for one.", "r²SCAN+rVV10": {"anions'_mean_travel_against_the_cations_A": 0.749, "effective_charge_of_an_anion_over_that_travel_e": -2.04, "images": {"charge_switched_uC_per_cm2": [0.0, 10.0, 20.5, 36.6, 56.3, 77.2, 94.0, 108.6, 122.3, 130.1, 133.7, 137.2, 140.4, 141.9], "energy_meV_per_formula_unit": [0.0, 18.6, 46.3, 88.1, 130.1, 144.9, 134.9, 110.1, 85.5, 60.6, 52.4, 41.1, 13.1, -1.2], "largest_force_left_eV_per_A": 0.07}}, "top": {"r²SCAN+rVV10": {"a_b_c_A": [5.252, 5.002, 5.05], "volume_per_cation_site_A3": 33.17, "by_element": {"La": {"coordination": 6.9, "bond_A": 2.395, "bader_charge_e": 2.14}, "Hf": {"coordination": 6.2, "bond_A": 2.119, "bader_charge_e": 2.71}, "Si": {"coordination": 4.6, "bond_A": 1.736, "bader_charge_e": 3.3}, "O": {"coordination": 3.0, "bond_A": 2.091, "bader_charge_e": -1.37}}, "mean_anion_shifts_from_fluorite_A": {"tetragonal_along_a": 0.334, "polar_along_c": 0.646, "antipolar_along_c": 0.64}}, "gap_eV": {"r²SCAN+rVV10": 4.33, "HSE06": 5.42}}}}, "easiest_uniform_route": {"r²SCAN+rVV10": "by the tetragonal structure", "LDA": "by the tetragonal structure", "HSE06": "by the tetragonal structure"}, "lowest_free_path_found": {"search": "PET-MAD relaxed 14 paths, towards 3 reversed states. The one that was kept, by its r²SCAN+rVV10 top, began as the route with the layers changing roles, taken as a moving front. It has 5 high summits in PET-MAD, of which r²SCAN+rVV10 refined 1.", "barrier_meV_per_formula_unit": {"r²SCAN+rVV10": 21.2, "r²SCAN": 18.4, "PBEsol": 21.4, "LDA": 23.0, "HSE06": 15.4}, "PET-MAD": {"deepest_well_on_the_way_under_both_polar_states_meV_per_formula_unit": 10}, "r²SCAN+rVV10": {"barrier_eV_per_cell": 0.68, "barrier_over_the_lowest_uniform_one": 0.54, "rows_of_oxygen_at_the_top": {"under a fifth of the way": 11, "on their way": 4, "over four fifths of the way": 1}}, "top": {"r²SCAN+rVV10": {"a_b_c_A": [5.25, 5.102, 5.093], "volume_per_cation_site_A3": 34.1, "by_element": {"La": {"coordination": 7.4, "bond_A": 2.403, "bader_charge_e": 2.16}, "Hf": {"coordination": 6.4, "bond_A": 2.124, "bader_charge_e": 2.73}, "Si": {"coordination": 4.0, "bond_A": 1.645, "bader_charge_e": 3.29}, "O": {"coordination": 3.1, "bond_A": 2.1, "bader_charge_e": -1.38}}, "mean_anion_shifts_from_fluorite_A": {"tetragonal_along_a": 0.311, "polar_along_c": 0.145, "antipolar_along_c": 0.147}}, "gap_eV": {"r²SCAN+rVV10": 4.71, "HSE06": 5.89}}}, "changes": {"from": "HfO2, stress-free", "the barrier to uniform reversal by the tetragonal structure, in meV per formula unit": {"r²SCAN+rVV10": -46.6, "HSE06": -46.8, "methods_agree_on_the_sign": "yes"}, "the barrier to uniform reversal with the layers changing roles, in meV per formula unit": "Not compared, as the two cases' bands pass by different structures halfway.", "the barrier to uniform reversal across the cation planes, in meV per formula unit": {"r²SCAN+rVV10": -22.8, "r²SCAN": -25.1, "PBEsol": -25.3, "LDA": -24.4, "HSE06": -28.3, "methods_agree_on_the_sign": "yes"}, "the barrier on the lowest free path found, in meV per formula unit": {"r²SCAN+rVV10": -39.7, "r²SCAN": -47.0, "PBEsol": -38.6, "LDA": -36.7, "methods_agree_on_the_sign": "yes", "note": "The two paths lead to different reversed states, by different routes, which the methods can rank differently."}, "the polarisation that reverses by the tetragonal structure, in μC/cm²": {"r²SCAN+rVV10": -6.9, "r²SCAN": -6.8, "PBEsol": -7.0, "LDA": -7.3, "methods_agree_on_the_sign": "yes"}, "the polarisation that reverses across the cation planes, in μC/cm²": {"r²SCAN+rVV10": 2.7, "r²SCAN": 3.3, "PBEsol": 3.8, "LDA": 4.3, "methods_agree_on_the_sign": "yes"}}, "r²SCAN+rVV10_structure_at_the_top_by_the_tetragonal_structure": {"cell_A": [[10.504, 0.0, 0.0], [0.0, 10.212, 0.0], [0.0, 0.0, 10.18]], "fractional_positions": {"La": "0.0081 0.9924 0.0115; 0.4979 0.4953 0.4947", "Hf": "0.0073 0.0049 0.5109; 0.9916 0.2431 0.2582; 0.9902 0.2445 0.7573; 0.0217 0.4934 0.0170; 0.9961 0.4950 0.5252; 0.9847 0.7448 0.2588; 0.9999 0.7402 0.7606; 0.2457 0.9952 0.2642; 0.2416 0.0143 0.7544; 0.2486 0.2417 0.0068; 0.2664 0.2373 0.4928; 0.2471 0.5031 0.7545; 0.2689 0.7487 0.0108; 0.2577 0.7559 0.5179; 0.5097 0.0102 0.0069; 0.5126 0.9995 0.5057; 0.5188 0.2480 0.2551; 0.4929 0.2465 0.7575; 0.5157 0.5167 0.9920; 0.4980 0.7528 0.2477; 0.4872 0.7503 0.7522; 0.7434 0.0058 0.2542; 0.7415 0.0033 0.7544; 0.7649 0.2523 0.0027; 0.7642 0.2410 0.5050; 0.7408 0.5115 0.2480; 0.7410 0.5120 0.7514; 0.7643 0.7454 0.9946; 0.7605 0.7464 0.5036", "Si": "0.1981 0.5490 0.3156", "O": "0.1557 0.1155 0.1414; 0.1115 0.1445 0.3879; 0.1411 0.1399 0.6314; 0.1208 0.1544 0.8803; 0.0996 0.3496 0.1412; 0.1646 0.4203 0.4098; 0.0830 0.4011 0.6802; 0.1832 0.4105 0.9228; 0.1609 0.5879 0.1641; 0.0945 0.6449 0.3970; 0.1421 0.6356 0.6387; 0.1079 0.6441 0.9040; 0.1155 0.8461 0.1617; 0.1652 0.9019 0.4189; 0.0827 0.8944 0.6624; 0.1819 0.8885 0.8974; 0.3987 0.1610 0.1275; 0.3629 0.0915 0.3904; 0.3931 0.1253 0.6305; 0.3587 0.1103 0.8872; 0.3896 0.3371 0.3658; 0.3342 0.3670 0.6376; 0.4161 0.3629 0.9034; 0.4109 0.6388 0.1127; 0.3285 0.6223 0.3623; 0.3817 0.6323 0.6304; 0.3602 0.6195 0.8747; 0.3539 0.8834 0.1501; 0.4206 0.8419 0.4158; 0.3367 0.8722 0.6582; 0.4264 0.8527 0.9152; 0.6491 0.1382 0.1288; 0.6125 0.1271 0.3815; 0.6457 0.1340 0.6291; 0.6050 0.1442 0.8830; 0.5697 0.4056 0.1508; 0.6690 0.3700 0.3813; 0.5960 0.3866 0.6691; 0.6762 0.4049 0.9128; 0.6528 0.6367 0.1174; 0.6151 0.6419 0.3613; 0.6438 0.6429 0.6280; 0.6141 0.6463 0.8706; 0.5911 0.9020 0.1623; 0.6675 0.8939 0.4105; 0.5811 0.9002 0.6663; 0.6690 0.9063 0.9172; 0.8841 0.1229 0.1477; 0.8592 0.1052 0.3924; 0.8938 0.1206 0.6349; 0.8522 0.1244 0.8764; 0.8390 0.3647 0.1584; 0.9249 0.3466 0.4161; 0.8433 0.3708 0.6486; 0.9286 0.3508 0.9161; 0.9019 0.6118 0.1414; 0.8527 0.6012 0.3944; 0.8918 0.6224 0.6422; 0.8612 0.6023 0.8911; 0.8425 0.8580 0.1559; 0.9185 0.8535 0.4091; 0.8328 0.8673 0.6471; 0.9008 0.8474 0.8881"}}, "notes_on_the_results": {"doubts": ["Of two searches for the stress-free polar phase, before any neutral vacancy was added, the less distorted cell was kept, which lay 11% of the way to another phase or variant. The other, at 39%, was 2 meV per formula unit lower in r²SCAN+rVV10.", "On the route by the tetragonal structure, in r²SCAN+rVV10, r²SCAN, PBEsol and LDA, an atom ends on another site than its own, as when it fills a vacancy. That hop is part of the route's energies and of the charge that it moves.", "On the route with the layers changing roles, in r²SCAN+rVV10, r²SCAN, PBEsol and LDA, an atom ends on another site than its own, as when it fills a vacancy. That hop is part of the route's energies and of the charge that it moves.", "On the route across the cation planes, in r²SCAN+rVV10, r²SCAN, PBEsol and LDA, an atom ends on another site than its own, as when it fills a vacancy. That hop is part of the route's energies and of the charge that it moves."]}, "run_times": ["tighter r²SCAN+rVV10 relaxations of the phases in our DFT code, 13 runs (95 atoms): 62 to 166 s each on 8 vCPUs (AMD EPYC 9755).", "one route's r²SCAN+rVV10 relaxations and elastic bands in our DFT code, with starts and steps from PET-MAD, 4 runs (95 atoms): 1,942 to 4,871 s each on 8 vCPUs (AMD EPYC 9755).", "a search for paths with PET-MAD, and its r²SCAN+rVV10 saddles in our DFT code, 2 runs (95 atoms): 1,386 to 1,810 s each on 16 vCPUs (AMD EPYC 9755, Intel Xeon 6975P-C).", "r²SCAN+rVV10 single points in our DFT code, with a search for lower electronic states and Bader charges (95 atoms): 2,515 s on 8 vCPUs (AMD EPYC 9755).", "the phases, bands and saddle relaxed again in r²SCAN, in our DFT code, with steps from PET-MAD (95 atoms): 3,561 s on 8 vCPUs (AMD EPYC 9755).", "tighter r²SCAN relaxations of the phases in our DFT code (95 atoms): 439 s on 8 vCPUs (AMD EPYC 9755).", "r²SCAN single points in our DFT code, with a search for lower electronic states (95 atoms): 894 s on 8 vCPUs (AMD EPYC 9755).", "the phases, bands and saddle relaxed again in PBEsol, in our DFT code, with steps from PET-MAD (95 atoms): 2,607 s on 8 vCPUs (AMD EPYC 9755).", "tighter PBEsol relaxations of the phases in our DFT code (95 atoms): 235 s on 8 vCPUs (AMD EPYC 9755).", "PBEsol single points in our DFT code, with a search for lower electronic states (95 atoms): 275 s on 8 vCPUs (AMD EPYC 9755).", "the phases, bands and saddle relaxed again in LDA, in our DFT code, with steps from PET-MAD (95 atoms): 3,709 s on 8 vCPUs (AMD EPYC 9755).", "tighter LDA relaxations of the phases in our DFT code (95 atoms): 214 s on 8 vCPUs (AMD EPYC 9755).", "LDA single points in our DFT code, with a search for lower electronic states (95 atoms): 228 s on 8 vCPUs (AMD EPYC 9755).", "HSE06 single points in our DFT code, with a search for lower electronic states (95 atoms): 77 s on one H100.", "r²SCAN+rVV10 single points in our DFT code, with a search for lower electronic states and Berry phases (95 atoms): 3,306 s on 8 vCPUs (AMD EPYC 9755).", "r²SCAN single points in our DFT code, with a search for lower electronic states and Berry phases (95 atoms): 3,249 s on 8 vCPUs (AMD EPYC 9755).", "PBEsol single points in our DFT code, with a search for lower electronic states and Berry phases (95 atoms): 1,111 s on 8 vCPUs (AMD EPYC 9755).", "LDA single points in our DFT code, with a search for lower electronic states and Berry phases (95 atoms): 778 s on 8 vCPUs (AMD EPYC 9755).", "r²SCAN+rVV10 single points in our DFT code, with a search for lower electronic states, 2 runs (95 atoms): 358 to 429 s each on 8 vCPUs (AMD EPYC 9755)."]}